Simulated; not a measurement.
{"formula": "FeB", "space_group": "Pnma", "property": "relaxed structure and ground state", "method": {"name": "LDA", "program": "dft", "in_general": "The crystal is relaxed with density functional theory in a plane-wave PAW code, using LDA, the local density approximation, with spin. DFT starts from a learned potential's guess (PET-MAD or PET-OMat) where that lies near the starting structure, and from the starting structure too where the guess goes far. A few collinear magnetic orders are tried wherever a moment survives, and the relaxation keeps the starting symmetry unless such an order lowers it. All this is at 0 K, for perfectly ordered crystals, without zero-point energy, spin–orbit coupling, a Hubbard U or long-range dispersion forces.", "caveats": ["Its PAW files were made for PBE, and in tests two programs' LDA formation energies typically differed by 0.01 eV per atom, and by 0.02 in oxides."]}, "structure": {"cell": {"a": 5.229, "b": 2.93, "c": 3.919}, "sites": [["Fe", "4c", 0.178, 0.25, 0.122], ["B", "4c", 0.0348, 0.25, 0.6205]], "relaxed_in": "LDA", "starting_structure": "a measured one from the Crystallography Open Database", "before_relaxation": {"space_group": "Pnma", "cell": {"a": 5.502, "b": 2.948, "c": 4.06}, "sites": [["Fe", "4c", 0.1771, 0.25, 0.1199], ["B", "4c", 0.0363, 0.25, 0.6141]]}}, "values": {"volume_Å3_per_atom": 7.51, "density_g_per_cm3": 7.37, "formation_energy_eV_per_atom": -0.421, "band_gap_eV": 0.0, "magnetic_order": "ferromagnetic", "net_spin_moment_μB_per_formula_unit": 1.05, "largest_atomic_spin_moment_μB": 1.05}, "measured": ["Measured at 300 K: a = 5.502 Å, b = 2.948 Å and c = 4.060 Å (Bocarsly et al., Chemistry of Materials, 2019; COD 4003012). The relaxed volume is 8.8% smaller. In the measured cell, the relaxed fractional coordinates put every atom within 0.03 Å of its measured place."], "notes_on_the_results": {"notes": ["Relaxed FeB: space group Pnma, 8 atoms in the primitive cell, 7.51 Å³ per atom, 7.37 g/cm³", "Neighbours: Fe has 7 B (2 at 2.09 and 5 at 2.10 Å) and 10 Fe at 2.55 to 2.93 Å. B has 2 B at 1.78 Å (111° apart) and 7 Fe (2 at 2.09 and 5 at 2.10 Å).", "Formation energy: −0.421 eV per atom, from hcp Fe (space group P6_3/mmc; LDA puts this form 160 meV per atom lower than bcc Fe) and α-rhombohedral B (space group R-3m).", "Magnetism: ferromagnetic, with a net moment of 1.05 μB per formula unit (μ₀M = 0.812 T). The moments within atomic spheres, whose radii are about 0.4 of each atom's shortest bond and so grow with it, are Fe 1.05, B −0.03 μB.", "This is the lowest state found from 19 collinear starts. On the structure relaxed from parallel spins, rougher runs with fewer k-points give the states these energies in meV per Fe, by the share of Fe–Fe pairs that are opposed: parallel, 0; 1/3 at 2.56 Å and half at 2.80 Å, +44; 5/12 at 2.56 Å and 1/4 at 2.80 Å, +49; all at 2.56 Å and none at 2.80 Å (0.7 μB on Fe), +57. With each relaxed and with the full k-points, the best other state lies 38 meV per Fe higher. The list leaves out further states, from +64 up.", "Band gap (LDA): none, so it is a metal. The density of states at the Fermi level, averaged over about 0.1 eV, is 0.85 per eV per atom. Its spin polarisation is 82%, in favour of the minority spin."]}, "run_times": {"this_calculation": ["LDA single point, 16 runs (8 atoms): from 3 s (540 k-points, light settings) to 25 s (1,456 k-points, spin-polarised) on 4 vCPUs, summing to 2.7 min.", "LDA single point, 11 runs (spin-polarised): from 4 s (16 atoms, 240 k-points, light settings) to 45 s (16 atoms, 288 k-points, light settings) on 16 vCPUs, summing to 2.4 min.", "LDA relaxation, 5 runs: from 13 s (8 atoms, 630 k-points, spin-polarised, 6 steps) to 3.0 min (16 atoms, 336 k-points, spin-polarised, 11 steps) on 16 vCPUs (AMD EPYC), summing to 6.5 min.", "LDA relaxation (8 atoms, 630 k-points, 11 steps): 34 s on 4 vCPUs (AMD EPYC).", "LDA single point with band energies (8 atoms, 1,456 k-points, bands at 550 k-points, spin-polarised): 9 s on 16 vCPUs (AMD EPYC).", "Together these used 2.6 vCPU-hours."]}}